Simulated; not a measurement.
{"formula": "K2AmF6", "space_group": "Immm", "property": "effective masses", "method": {"name": "r²SCAN without spin–orbit coupling or phonons, as the bare bands' conductivity masses, averaged over each edge's carriers at 300 K", "program": "The DFT code and BoltzTraP2 26.3.1"}, "notes": ["A carrier's mass is the harmonic mean over directions.", "The distance to the next band is the least at one k-point, among the states within 0.1 eV of the edge.", "The masses are averaged over magnetic domains.", "The moments are held in their order, which a real crystal may have lost at 300 K. Another order, even of nearly the same energy, can halve or double a heavy mass.", "Values are capped at 50 mₑ. A heavier mass is only rough, and the interpolation's noise can make it far too light.", "In reality an actinide's 5f bands are much changed by spin–orbit coupling and by correlation, which are left out, so the figures for any edge that is made of them are only a rough guide.", "The remaining notes are on the crystal's structure and ground state.", "Nearly all the compounds of Am from which the hull is built are copies of like elements' compounds, so a missing competing phase is likelier than usual.", "A partly filled 5f shell has several states in r²SCAN, and a calculation can end in one that is up to 0.1 eV per atom above the lowest, with another gap and another ranking of the magnetic orders. In our tests against measurement, r²SCAN bound trivalent americium too weakly, by about 0.8 eV for each Am atom, and tetravalent by 0.4. So it can make americium divalent where it really isn't.", "r²SCAN puts the filled 5f levels of americium too high and the empty ones too low, so the real gap may be much wider than r²SCAN's, as it was by 1.5 to 2 eV in our tests of three dioxides.", "With spin–orbit coupling a gap in r²SCAN is usually too narrow, so it needn't be nearer the real one than the gap without.", "r²SCAN can choose the wrong magnetic order, or give one to a crystal that really has none."], "caution": "Some of these results are doubtful; see the notes after them.", "structure": {"cell": {"a": 4.078, "b": 6.087, "c": 12.131}, "sites": [["K", "4i", 0, 0, 0.3345], ["Am", "2a", 0, 0, 0], ["F", "4h", 0, 0.2981, 0.5], ["F", "8l", 0, 0.2218, 0.1398]], "relaxed_in": "r²SCAN", "starting_structure": "a guess, made by putting other elements into another crystal's structure, with its cell estimated from like compounds, by learned potentials and a fit to DFT's volumes"}, "values": {"electron_mass_mₑ": "over 50", "electron_masses_by_direction_mₑ": {"along b": "over 50", "along c": "over 50", "along a": "over 50"}, "electron_density_of_states_mass_mₑ": 23, "effective_density_of_conduction_states_at_300_K_per_cm3": 2.7e+21, "distance_to_the_next_conduction_band_of_its_spin_eV": 0.44, "hole_mass_mₑ": "over 50", "hole_masses_by_direction_mₑ": {"along b": 43, "along a": "over 50", "along c": "over 50"}, "hole_density_of_states_mass_mₑ": 31, "effective_density_of_valence_states_at_300_K_per_cm3": 4.3e+21, "distance_to_the_next_valence_band_of_its_spin_eV": 0.0}, "ground_state": {"method": "r²SCAN", "program": "dft", "energy_above_hull_meV_per_atom": 0, "magnetic_order": "antiferromagnetic"}, "notes_on_the_results": {"notes": ["Electrons: 93 mₑ along b, 100 along c and 670 along a, with a harmonic mean of 140. Their density-of-states mass, with all bands and valleys, is 22.5 mₑ. At the edge's own wavevector, the next band of its spin lies 0.51 eV higher. Among the states within 0.1 eV of the edge, that vertical distance falls to about 0.44 eV.", "Holes: 43.1 mₑ along b, 66 along a and over 8700 along c, with a harmonic mean of 78. Their density-of-states mass, with all bands and valleys, is 30.9 mₑ. At the edge's own wavevector, the next band of its spin lies 0.03 eV lower. Among the states within 0.1 eV of the edge, that vertical distance falls to zero.", "The gap of these bands, 1.26 eV, is well under HSE06's, 3.61, so their edges may be other states than the real ones, or have other shapes.", "The magnetic cell is twice as large as the crystal's primitive cell. That folds the bands, so the next band can be the same one, brought from another wavevector.", "The remaining notes are on the crystal's structure and ground state.", "The ground state's moments on americium are the spins alone, without the orbital moments that spin–orbit coupling brings. The real moments on americium, and their order, may be quite different, or they may vanish."], "on_the_method": {"known_error": "We have no test on magnets or on bands as narrow as its electrons' and holes', whose masses depend strongly on the functional, and whose real carriers often hop as small polarons."}}, "run_times": {"this_property": ["r²SCAN single point with band energies, 4 runs (18 atoms, 144 k-points, spin-polarised): from 14 s (bands at 36 k-points) to 54 s (bands at 320 k-points) on 16 vCPUs (AMD EPYC), summing to 2.1 min.", "BoltzTraP2, band interpolation and Boltzmann transport (18 atoms, 10 bands, 58 irreducible k-points): 5 s on 4 vCPUs (Intel Xeon).", "Together these used 34 vCPU-minutes."]}}